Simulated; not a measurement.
{"formula": "Na3Y2MoO6", "space_group": "C2/m", "property": "band gap", "method": {"name": "HSE06, without phonons or spin–orbit coupling", "program": "dft", "known_error": "In our one test on a magnet of a 4d or 5d metal HSE06's gap was about 2 eV wider than the measured one, and in 44 magnetic insulators of 3d metals it missed by 0.7 eV on average."}, "notes": ["Whether the gap is direct is judged in the zone of the magnetic cell, which is twice as large as the crystal's primitive cell and folds its bands.", "Excitations within a partly filled d shell can absorb light far below this gap.", "An atomic sphere holds only a third to three quarters of a 4d or 5d ion's spin.", "The remaining notes are on the crystal's structure and ground state.", "The gap in r²SCAN+U may be too narrow, but a U on Mo or W can also open a gap in a crystal that is really a metal.", "r²SCAN+U can choose the wrong magnetic order, or give one to a crystal that really has none."], "caution": "Some of these results are doubtful; see the notes after them.", "structure": {"cell": {"a": 5.751, "b": 9.965, "c": 5.795, "beta": 109.12}, "sites": [["Na", "2a", 0, 0, 0], ["Na", "4g", 0, 0.3407, 0], ["Y", "4h", 0, 0.167, 0.5], ["Mo", "2d", 0, 0.5, 0.5], ["O", "4i", 0.2471, 0, 0.712], ["O", "8j", 0.2321, 0.3388, 0.714]], "relaxed_in": "r²SCAN+U (U = 2.7 eV on Mo)", "starting_structure": "a calculated one from the Alexandria database"}, "values": {"band_gap_eV": 3.26, "gap_type": "direct", "least_direct_gap_eV": 3.26, "sizes_of_the_largest_moments_within_atomic_spheres_μB": {"Mo": 1.78}}, "ground_state": {"method": "r²SCAN+U", "program": "dft", "energy_above_hull_meV_per_atom": 22, "band_gap_eV": 3.47, "magnetic_order": "antiferromagnetic"}, "notes_on_the_results": {"notes": ["HSE06 can hold up moments and open a false gap in a compound of a 4d or 5d metal that is really a metal, as many ruthenates and molybdates are."]}, "run_times": {"this_property": ["HSE06 single point with band energies (24 atoms, 24 k-points, bands at 3 k-points, spin-polarised): 44 s on 16 vCPUs (Intel Xeon).", "PBEsol+U single point (24 atoms, 12 k-points, spin-polarised): 6 s on 4 vCPUs (AMD EPYC).", "HSE06 single point (24 atoms, 24 k-points, spin-polarised): 22 s on 16 vCPUs (AMD EPYC).", "Together these used 18 vCPU-minutes."]}}